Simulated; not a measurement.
{"material": "Hf0.5Zr0.5O2 with Y on 6.25% of the cation sites and Ta on 6.25% of the cation sites, stress-free", "wanted": "its permittivity, stiffness and piezoelectric constants", "series": ["Hf0.5Zr0.5O2 with 2 X on cation sites and 2 Ta on cation sites, in a cell of 32 formula units, stress-free: the element X changes", "Hf0.5Zr0.5O2 with 2 Y on cation sites and 2 X on cation sites, in a cell of 32 formula units, stress-free: the element X changes", "Hf0.5Zr0.5O2 with n Y on cation sites and n Ta on cation sites, in a cell of 32 formula units, stress-free: the number n changes", "Fluorite oxides with 2 Y on cation sites and 2 Ta on cation sites, in a cell of 32 formula units, stress-free: the host changes"], "method": "Plane-wave PAW DFT in our DFT code, at 0 K, in a neutral periodic cell of 32 formula units, Hf14Zr14Y2Ta2O64, with a smooth cutoff centred at 570 eV (510 in HSE06). Structures were searched with the learned potential PET-MAD, and relaxed on the forces of r²SCAN+rVV10. The cations are in one fixed quasi-random arrangement. The search for the tetragonal phase leans against forms in which Hf and Zr lose their eighth bond, so such a form can lie lower. The cell's edges are relaxed and its angles held, but for the monoclinic one. Values in r²SCAN, PBEsol, LDA and HSE06 are each relaxed again in that functional, on its own lattice. Gaps are between the last filled and the first empty level on four k-points that include Γ, after a search for lower electronic states. Optical permittivities and Born charges are by perturbation theory, on k-points that our DFT code refines. The ions' harmonic response, the stiffness and the Berry phases are by finite differences on the k-point (¼, ¼, ¼), and in HSE06 on those four points.", "definitions": "Permittivities are relative and at fixed strain, stiffnesses are at fixed field, and piezoelectric constants are the proper ones. All are those of one domain, with no part from moving walls, hopping defects or a change of phase. Axes 1, 2 and 3 are x, y and z, which lie along or near each cell's a, b and c. In the polar phase a is the long axis, and c points along the polarisation as counted from the fluorite structure. The tetragonal phase has a cell like the fluorite's, and its fourfold axis is that of its largest shift, which is usually a. d33f is along c, with the plane across it clamped. A mean is a third of the trace. The effective polar frequency is that at which one vibration with all the Born charges' strength would give the ions' part of the permittivity. The shifts are means along axis 3, for a field or a strain along it, and linearity is tested only there. Coordinations are Hoppe's effective ones.", "known_errors": ["Mean errors of r²SCAN+rVV10 against measurements at room temperature, with marks that were set beforehand: monoclinic and polar fluorites' static permittivity, 17% on 4 values (mark 25%); bulk yttria-stabilised zirconia's static permittivity, 21% on 4 values (mark 20%) and 44% on 1 change with doping, which misses; doped tetragonal and cubic films' static permittivity, 41% on 6 values (mark 25%), which misses; yttria-stabilised zirconia's optical permittivity, 9% on 1 value (mark 10%).", "For HfO2 and its alloys alone, the sizes were off by these amounts: static permittivity −31 to +145% (8 values).", "For ZrO2 and its alloys alone, the sizes were off by these amounts: static permittivity −11 to +27% (6 values); optical permittivity +9% (1 value).", "Laboratories differ by up to about half on these permittivities. Stiffnesses, piezoelectric constants, strained films and uncompensated vacancies weren't checked against measurements.", "Against denser k-meshes, in one or two doped cells, the semilocal permittivities, stiffnesses and e33 moved by 0.2% at most, and the shears' e by under 2%, but the one k-point splits tetragonal HfO2's two equal principal values by up to 6%.", "In 16 polar cells VASP, along our DFT code's patterns of shifts, differed on average by 2.9% in the ions' part of ε33, 3.7% in e33 and 0.6% in C33.", "In 3 doped hafnias, the standard deviation between two or three quasi-random arrangements was 0 to 2% in the monoclinic phase's mean static permittivity, 1 to 5% in the polar one's, 18 to 39% in the tetragonal one's and 7 to 43% in e33.", "In 5 doped zirconias, the standard deviation between two or three quasi-random arrangements was 0 to 1% in the monoclinic phase's mean static permittivity, 1 to 10% in the polar one's, 2 to 7% in the tetragonal one's and 3 to 32% in e33."], "doubts": ["Some of these results are doubtful; see the notes after them."], "phases": {"polar orthorhombic (Pca2₁)": {"mean_static_permittivity": {"r²SCAN+rVV10": 23.4, "r²SCAN": 24.3, "PBEsol": 24.8, "LDA": 23.2, "HSE06": 23.3}, "static_permittivity_11_22_33": {"r²SCAN+rVV10": [20.5, 25.6, 24.2], "r²SCAN": [21.0, 26.7, 25.2], "PBEsol": [21.8, 27.5, 25.0], "LDA": [20.5, 25.7, 23.4], "HSE06": [20.2, 25.5, 24.3]}, "mean_optical_permittivity": {"r²SCAN+rVV10": 4.9, "r²SCAN": 4.88, "PBEsol": 5.34, "LDA": 5.34, "HSE06": 4.55}, "e33_C_per_m2": {"r²SCAN+rVV10": -1.55, "r²SCAN": -1.41, "PBEsol": -1.45, "LDA": -1.63, "HSE06": -1.36}, "e31_C_per_m2": {"r²SCAN+rVV10": -1.68, "r²SCAN": -2.0, "PBEsol": -1.61, "LDA": -1.27, "HSE06": -2.04}, "e32_C_per_m2": {"r²SCAN+rVV10": -1.63, "r²SCAN": -1.65, "PBEsol": -1.55, "LDA": -1.49, "HSE06": -1.57}, "e15_C_per_m2": {"r²SCAN+rVV10": -0.24, "r²SCAN": -0.31, "PBEsol": -0.24, "LDA": -0.16, "HSE06": -0.32}, "e24_C_per_m2": {"r²SCAN+rVV10": 0.7, "r²SCAN": 0.7, "PBEsol": 0.74, "LDA": 0.76, "HSE06": 0.6}, "d33_pm_per_V": {"r²SCAN+rVV10": -2.5, "r²SCAN": -1.8, "PBEsol": -2.4, "LDA": -3.2, "HSE06": -1.7}, "d31_pm_per_V": {"r²SCAN+rVV10": -2.8, "r²SCAN": -4.3, "PBEsol": -2.7, "LDA": -1.2, "HSE06": -4.6}, "d32_pm_per_V": {"r²SCAN+rVV10": -2.3, "r²SCAN": -2.1, "PBEsol": -2.2, "LDA": -2.2, "HSE06": -1.8}, "d15_pm_per_V": {"r²SCAN+rVV10": -2.6, "r²SCAN": -3.6, "PBEsol": -2.8, "LDA": -1.7, "HSE06": -3.8}, "d24_pm_per_V": {"r²SCAN+rVV10": 7.8, "r²SCAN": 7.9, "PBEsol": 8.9, "LDA": 8.6, "HSE06": 6.6}, "d33f_pm_per_V": {"r²SCAN+rVV10": -4.12, "r²SCAN": -3.71, "PBEsol": -3.99, "LDA": -4.34, "HSE06": -3.47}, "C11_C22_C33_GPa": {"r²SCAN+rVV10": [380, 396, 381], "r²SCAN": [354, 394, 385], "PBEsol": [367, 381, 368], "LDA": [406, 400, 380], "HSE06": [351, 405, 396]}, "C23_C13_C12_GPa": {"r²SCAN+rVV10": [129, 113, 149], "r²SCAN": [128, 104, 136], "PBEsol": [127, 114, 146], "LDA": [136, 131, 167], "HSE06": [130, 101, 135]}, "C44_C55_C66_GPa": {"r²SCAN+rVV10": [90, 91, 130], "r²SCAN": [89, 85, 124], "PBEsol": [84, 85, 123], "LDA": [89, 95, 134], "HSE06": [92, 84, 125]}, "Hill_bulk_and_shear_moduli_GPa": {"r²SCAN+rVV10": [215, 112], "r²SCAN": [207, 108], "PBEsol": [210, 105], "LDA": [228, 112], "HSE06": [209, 110]}, "gap_eV": {"r²SCAN+rVV10": 4.2, "r²SCAN": 4.2, "PBEsol": 3.69, "LDA": 3.69, "HSE06": 5.36}, "lattice_constants_A": {"r²SCAN+rVV10": [5.255, 5.05, 5.073], "r²SCAN": [5.273, 5.061, 5.089], "PBEsol": [5.247, 5.044, 5.066], "LDA": [5.202, 5.007, 5.024], "HSE06": [5.262, 5.055, 5.082]}, "what_explains_them_in_r²SCAN+rVV10": {"volume_per_cation_site_A3": 33.66, "density_g_per_cm3": 8.232, "by_element": {"Y": {"coordination": 6.8, "bond_A": 2.258, "bader_charge_e": 2.25, "mean_born_charge_e": 4.01, "shift_against_O_pm_per_MV_per_cm": 0.86, "shift_against_O_pm_per_percent_of_strain": -1.67}, "Hf": {"coordination": 6.7, "bond_A": 2.133, "bader_charge_e": 2.73, "mean_born_charge_e": 5.25, "shift_against_O_pm_per_MV_per_cm": 0.77, "shift_against_O_pm_per_percent_of_strain": -1.09}, "Zr": {"coordination": 6.7, "bond_A": 2.146, "bader_charge_e": 2.69, "mean_born_charge_e": 5.34, "shift_against_O_pm_per_MV_per_cm": 0.81, "shift_against_O_pm_per_percent_of_strain": -1.12}, "Ta": {"coordination": 6.6, "bond_A": 2.045, "bader_charge_e": 3.04, "mean_born_charge_e": 6.23, "shift_against_O_pm_per_MV_per_cm": 0.7, "shift_against_O_pm_per_percent_of_strain": -1.01}, "O": {"coordination": 3.4, "bond_A": 2.135, "bader_charge_e": -1.35, "mean_born_charge_e": -2.64}}, "largest_shear_stress_that_the_held_shape_leaves_GPa": 0.5, "anions'_mean_polar_shift_A": 0.286, "effective_polar_frequency_per_cm": 304, "ions'_part_of_the_permittivity_33": {"linear": 19.4, "between fields of ±1 MV/cm": 19.4}, "with_the_ions_clamped": {"e33_C_per_m2": 0.64, "C33_GPa": 437}, "ions'_part_of_e33_C_per_m2": {"linear": -2.19, "between strains of ±0.5%": -2.19}}}, "tetragonal (P4₂/nmc)": {"mean_static_permittivity": {"r²SCAN+rVV10": 53.9, "r²SCAN": 60.8, "PBEsol": 60.0, "LDA": 49.1, "HSE06": 43.7}, "static_permittivity's_principal_values": {"r²SCAN+rVV10": [19.9, 64.4, 77.4], "r²SCAN": [20.1, 73.8, 88.5], "PBEsol": [21.6, 68.9, 89.4], "LDA": [23.5, 56.7, 67.1], "HSE06": [19.5, 52.9, 58.9]}, "mean_optical_permittivity": {"r²SCAN+rVV10": 4.91, "r²SCAN": 4.88, "PBEsol": 5.36, "LDA": 5.39, "HSE06": 4.55}, "Hill_bulk_and_shear_moduli_GPa": {"r²SCAN+rVV10": [181, 59]}, "gap_eV": {"r²SCAN+rVV10": 4.36, "r²SCAN": 4.41, "PBEsol": 3.84, "LDA": 3.75, "HSE06": 5.7}, "lattice_constants_A": {"r²SCAN+rVV10": [5.199, 5.082, 5.075], "r²SCAN": [5.228, 5.093, 5.088], "PBEsol": [5.179, 5.077, 5.067], "LDA": [5.104, 5.041, 5.026], "HSE06": [5.239, 5.087, 5.087]}, "share_of_Hf_and_Zr_with_eight_bonds_of_those_that_vacancies_allow": {"r²SCAN+rVV10": 1.0, "r²SCAN": 0.96, "PBEsol": 1.0, "LDA": 1.0, "HSE06": 0.64}, "what_explains_them_in_r²SCAN+rVV10": {"volume_per_cation_site_A3": 33.52, "density_g_per_cm3": 8.266, "by_element": {"Y": {"coordination": 7.7, "bond_A": 2.307, "bader_charge_e": 2.26, "mean_born_charge_e": 4.01, "shift_against_O_pm_per_MV_per_cm": 5.74}, "Hf": {"coordination": 6.5, "bond_A": 2.134, "bader_charge_e": 2.74, "mean_born_charge_e": 5.31, "shift_against_O_pm_per_MV_per_cm": 4.17}, "Zr": {"coordination": 6.7, "bond_A": 2.155, "bader_charge_e": 2.7, "mean_born_charge_e": 5.41, "shift_against_O_pm_per_MV_per_cm": 3.74}, "Ta": {"coordination": 4.9, "bond_A": 1.956, "bader_charge_e": 3.01, "mean_born_charge_e": 6.12, "shift_against_O_pm_per_MV_per_cm": 8.82}, "O": {"coordination": 3.2, "bond_A": 2.138, "bader_charge_e": -1.35, "mean_born_charge_e": -2.66}}, "anions'_mean_tetragonal_shift_along_a_b_c_A": [0.26, 0.08, 0.03], "effective_polar_frequency_per_cm": 188, "ions'_part_of_the_permittivity_33": {"linear": 69.4, "between fields of ±1 MV/cm": 104.9}}}, "monoclinic (P2₁/c)": {"mean_static_permittivity": {"r²SCAN+rVV10": 19.0, "r²SCAN": 19.4, "PBEsol": 19.9, "LDA": 18.9, "HSE06": 18.6}, "static_permittivity's_principal_values": {"r²SCAN+rVV10": [15.4, 20.0, 21.6], "r²SCAN": [15.9, 20.3, 22.0], "PBEsol": [16.2, 20.7, 22.7], "LDA": [15.3, 19.7, 21.6], "HSE06": [15.6, 19.3, 21.0]}, "mean_optical_permittivity": {"r²SCAN+rVV10": 4.75, "r²SCAN": 4.71, "PBEsol": 5.14, "LDA": 5.16, "HSE06": 4.39}, "Hill_bulk_and_shear_moduli_GPa": {"r²SCAN+rVV10": [173, 95]}, "gap_eV": {"r²SCAN+rVV10": 4.05, "r²SCAN": 4.03, "PBEsol": 3.52, "LDA": 3.52, "HSE06": 5.18}, "lattice_constants_A": {"r²SCAN+rVV10": [5.28, 5.119, 5.215], "r²SCAN": [5.321, 5.143, 5.209], "PBEsol": [5.289, 5.122, 5.2], "LDA": [5.231, 5.076, 5.169], "HSE06": [5.321, 5.148, 5.191]}, "what_explains_them_in_r²SCAN+rVV10": {"angles_deg": [90.0, 90.0, 99.2], "volume_per_cation_site_A3": 34.79, "density_g_per_cm3": 7.965, "by_element": {"Y": {"coordination": 6.7, "bond_A": 2.249, "bader_charge_e": 2.24, "mean_born_charge_e": 3.97, "shift_against_O_pm_per_MV_per_cm": 0.47}, "Hf": {"coordination": 6.7, "bond_A": 2.128, "bader_charge_e": 2.72, "mean_born_charge_e": 5.19, "shift_against_O_pm_per_MV_per_cm": 0.54}, "Zr": {"coordination": 6.7, "bond_A": 2.141, "bader_charge_e": 2.68, "mean_born_charge_e": 5.27, "shift_against_O_pm_per_MV_per_cm": 0.55}, "Ta": {"coordination": 6.6, "bond_A": 2.046, "bader_charge_e": 3.04, "mean_born_charge_e": 6.27, "shift_against_O_pm_per_MV_per_cm": 0.6}, "O": {"coordination": 3.4, "bond_A": 2.133, "bader_charge_e": -1.35, "mean_born_charge_e": -2.61}}, "largest_shear_stress_that_the_held_shape_leaves_GPa": 0.6, "effective_polar_frequency_per_cm": 342, "ions'_part_of_the_permittivity_33": {"linear": 15.1, "between fields of ±1 MV/cm": 15.1}}}}, "changes": {"from": "Hf0.5Zr0.5O2, stress-free", "the polar phase's mean static permittivity": {"r²SCAN+rVV10": 0.5, "r²SCAN": 0.7, "PBEsol": 0.6, "LDA": 0.5, "HSE06": 0.6, "methods_agree_on_the_sign": "yes"}, "the polar phase's e33, in C/m²": {"r²SCAN+rVV10": -0.03, "r²SCAN": -0.04, "PBEsol": -0.01, "LDA": -0.02, "HSE06": -0.01, "methods_agree_on_the_sign": "too close to tell"}, "the polar phase's d33 with its plane clamped, in pm/V": {"r²SCAN+rVV10": -0.24, "r²SCAN": -0.23, "PBEsol": -0.17, "LDA": -0.18, "HSE06": -0.15, "methods_agree_on_the_sign": "yes"}, "the tetragonal phase's mean static permittivity": {"r²SCAN+rVV10": -6.3, "r²SCAN": -16.5, "PBEsol": -3.4, "LDA": 2.9, "HSE06": -19.2, "methods_agree_on_the_sign": "no"}, "the monoclinic phase's mean static permittivity": {"r²SCAN+rVV10": 0.5, "r²SCAN": 0.6, "PBEsol": 0.5, "LDA": 0.4, "HSE06": 0.5, "methods_agree_on_the_sign": "yes"}}, "r²SCAN+rVV10_structure_of_the_polar_phase": {"cell_A": [[10.511, 0.0, 0.0], [0.0, 10.101, 0.0], [0.0, 0.0, 10.146]], "fractional_positions": {"Y": "0.9873 0.9925 0.9989; 0.4866 0.4958 0.4995", "Hf": "0.9829 0.9909 0.4998; 0.0150 0.7595 0.2512; 0.9839 0.4914 0.4999; 0.0166 0.2581 0.7466; 0.7328 0.7606 0.5030; 0.7347 0.2571 0.4982; 0.5145 0.7583 0.7487; 0.5159 0.7602 0.2488; 0.4836 0.4922 0.9998; 0.5145 0.2594 0.7505; 0.2642 0.9902 0.2479; 0.2338 0.7566 0.9985; 0.2325 0.7596 0.4985; 0.2330 0.2580 0.0007", "Zr": "0.0151 0.7575 0.7481; 0.9864 0.4914 0.0002; 0.0182 0.2583 0.2504; 0.7653 0.9919 0.7513; 0.7658 0.9896 0.2513; 0.7360 0.7591 0.0029; 0.7658 0.4923 0.2492; 0.7328 0.2573 0.0023; 0.4836 0.9910 0.9993; 0.4852 0.9921 0.5027; 0.2645 0.9893 0.7506; 0.2657 0.4899 0.7500; 0.2664 0.4933 0.2501; 0.2354 0.2581 0.5005", "Ta": "0.7668 0.4898 0.7509; 0.5150 0.2591 0.2512", "O": "0.8638 0.8488 0.8700; 0.8814 0.8562 0.6232; 0.8675 0.8548 0.3769; 0.8763 0.8473 0.1300; 0.9299 0.5822 0.8117; 0.8123 0.5870 0.5776; 0.9323 0.5905 0.3215; 0.8149 0.5862 0.0671; 0.8591 0.3590 0.8701; 0.8835 0.3571 0.6256; 0.8648 0.3573 0.3763; 0.8845 0.3564 0.1237; 0.9274 0.0950 0.8082; 0.8139 0.0894 0.5636; 0.9322 0.0906 0.3206; 0.8082 0.0925 0.0748; 0.6160 0.8865 0.8750; 0.6325 0.9017 0.6254; 0.6167 0.8934 0.3757; 0.6310 0.8953 0.1251; 0.6867 0.6476 0.8145; 0.5695 0.6741 0.5742; 0.6806 0.6565 0.3259; 0.5680 0.6587 0.0702; 0.6184 0.3994 0.8722; 0.6450 0.3917 0.6312; 0.6156 0.3830 0.3672; 0.6296 0.3917 0.1257; 0.6761 0.1566 0.8270; 0.5648 0.1649 0.5693; 0.6770 0.1603 0.3166; 0.5590 0.1635 0.0786; 0.3668 0.8535 0.8750; 0.3831 0.8553 0.6255; 0.3661 0.8602 0.3739; 0.3847 0.8541 0.1238; 0.4352 0.5900 0.8195; 0.3089 0.5951 0.5748; 0.4294 0.5945 0.3075; 0.3157 0.5859 0.0633; 0.3689 0.3548 0.8778; 0.3784 0.3485 0.6288; 0.3696 0.3471 0.3672; 0.3886 0.3510 0.1269; 0.4327 0.0897 0.8177; 0.3156 0.0866 0.5654; 0.4371 0.0975 0.3124; 0.3134 0.0864 0.0666; 0.1225 0.8864 0.8694; 0.1315 0.8937 0.6222; 0.1146 0.8965 0.3741; 0.1393 0.8863 0.1291; 0.1779 0.6525 0.8238; 0.0621 0.6619 0.5656; 0.1818 0.6610 0.3205; 0.0633 0.6608 0.0695; 0.1143 0.3890 0.8750; 0.1306 0.3957 0.6242; 0.1174 0.3955 0.3762; 0.1366 0.3994 0.1240; 0.1810 0.1575 0.8221; 0.0663 0.1600 0.5693; 0.1847 0.1577 0.3199; 0.0706 0.1708 0.0754"}}, "notes_on_the_results": {"doubts": ["In HSE06 the tetragonal cell has distorted with the cell's own period, and only 64% of the Hf and Zr that could have eight bonds keep them. That can halve its permittivity. The other methods are in a less distorted form.", "The tetragonal phase's ions don't respond linearly to fields of ±1 MV/cm in r²SCAN+rVV10, so its linear values may hold only for much smaller ones."]}, "run_times": ["one phase's search with PET-MAD, and its r²SCAN+rVV10 relaxations in our DFT code, 6 runs (96 atoms): 172 to 584 s each on 8 vCPUs (AMD EPYC).", "r²SCAN+rVV10 relaxations and responses to fields and strains, for 3 phases, in our DFT code (96 atoms): 3,573 s on 16 vCPUs (AMD EPYC).", "the phases relaxed again in r²SCAN, in our DFT code, with steps from PET-MAD (96 atoms): 205 s on 8 vCPUs (AMD EPYC).", "r²SCAN relaxations and responses to fields and strains, for 3 phases, in our DFT code (96 atoms): 1,794 s on 16 vCPUs (AMD EPYC).", "the phases relaxed again in PBEsol, in our DFT code, with steps from PET-MAD (96 atoms): 102 s on 8 vCPUs (AMD EPYC).", "PBEsol relaxations and responses to fields and strains, for 3 phases, in our DFT code (96 atoms): 1,763 s on 16 vCPUs (Intel Xeon).", "the phases relaxed again in LDA, in our DFT code, with steps from PET-MAD (96 atoms): 267 s on 8 vCPUs (AMD EPYC).", "LDA relaxations and responses to fields and strains, for 3 phases, in our DFT code (96 atoms): 1,315 s on 16 vCPUs (AMD EPYC).", "HSE06 relaxations and responses to fields and strains, for 3 phases, in our DFT code (96 atoms): 437 s on one H200."]}